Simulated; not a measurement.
{"formula": "Al3Cm3Si3O12N2", "space_group": "C2", "property": "refractive index and optical absorption", "method": {"name": "r²SCAN by independent particles, moved to HSE06's gap, without excitons, local fields, phonons or spin–orbit coupling", "program": "dft", "known_error": "We have no test on magnets, and in our tests on 54 other crystals with direct gaps over 1.2 eV, it missed the refractive index measured below the gap by 3% on average."}, "notes": ["In a magnet one shift for all transitions is crude, and those within an ion's own shell, which colour many such crystals, are missing. If p, d or f levels of Cm form a band edge, spin–orbit coupling mixes them, which can brighten a weak or forbidden transition, though not one that parity forbids, and can shrink the spread between polarisations. r²SCAN misplaces the f levels of Cm, so the transitions from or to them are unreliable.", "Spin–orbit coupling, which is left out, narrows the band gap by an estimated 0.26 eV, and may move the onsets by as much.", "The onsets share the error of HSE06's gap. We have no test on such magnets, and in our tests on four magnetic dioxides of actinides HSE06 missed the measured gap by 0.3 eV on average.", "Coordinates of k are in the reciprocal axes of the conventional cell.", "The remaining notes are on the crystal's structure and ground state.", "Nearly all the compounds of Cm from which the hull is built are copies of like elements' compounds, so a missing competing phase is likelier than usual.", "The gap in r²SCAN is typically 20 to 30% too narrow, by our tests.", "With spin–orbit coupling a gap in r²SCAN is usually too narrow, so it needn't be nearer the real one than the gap without.", "r²SCAN can choose the wrong magnetic order, or give one to a crystal that really has none."], "caution": "The crystal's structure or ground state is in some doubt; see the notes after the results.", "values": {"refractive_index_at_long_wavelengths": 1.89, "electronic_permittivity": 3.57, "refractive_index_at_589_nm": 1.91, "refractive_index_at_589_nm_by_polarisation": {"at 15° from c": 1.9, "at 14° from a": 1.91, "along b": 1.93}, "birefringence_at_long_wavelengths": 0.02, "birefringence_at_589_nm": 0.022, "abbe_number": 51, "onset_of_direct_absorption_at_1_per_μm_eV": 5.28, "onset_above_band_gap_eV": 0.28, "onset_of_direct_absorption_at_10_per_μm_eV": 5.7, "direct_absorption_at_589_nm_per_μm": 0, "efficiency_of_an_ideal_solar_cell_0.5_μm_thick_by_direct_absorption_percent": 0.0}, "structure": {"cell": {"a": 13.495, "b": 8.077, "c": 4.877, "beta": 91.07}, "sites": [["Al", "2a", 0, 0, 0], ["Al", "4c", 0.1099, 0.1248, 0.47], ["Cm", "2a", 0, 0.415, 0], ["Cm", "4c", 0.203, 0.7815, 0.008], ["Si", "2b", 0, 0.7359, 0.5], ["Si", "4c", 0.1696, 0.5003, 0.4578], ["O", "4c", 0.0316, 0.1724, 0.7471], ["O", "4c", 0.0608, 0.8457, 0.7349], ["O", "4c", 0.118, 0.9854, 0.195], ["O", "4c", 0.1588, 0.3139, 0.3198], ["O", "4c", 0.1674, 0.4867, 0.7905], ["O", "4c", 0.2253, 0.0719, 0.6604], ["N", "4c", 0.0803, 0.6182, 0.3129]], "relaxed_in": "r²SCAN", "starting_structure": "a guess, made by putting other elements into another crystal's structure, with its cell estimated from like compounds, by learned potentials and a fit to DFT's volumes"}, "ground_state": {"method": "r²SCAN", "program": "dft", "energy_above_hull_meV_per_atom": 4, "magnetic_order": "ferrimagnetic", "kind_of_order_is_decided_in_this_method": false}, "notes_on_the_results": {"notes": ["Every transition is moved up by 1.17 eV, which makes the least direct gap 5.24 eV, as in HSE06. The band gap in HSE06 is 5.01 eV, and without phonons nothing is absorbed between the two.", "The transition across r²SCAN's least direct gap, at a point near k = (0.44, 0.07, −0.42), is forbidden or nearly so: its Kane energy 2|p|²/m is under 0.01 eV. The first transition at that point whose mean Kane energy is 1 eV or more lies 2.21 eV higher.", "Some polarisation reaches 1 per μm at 5.24 eV, and at 5.34 eV all of them do, a spread of 0.10 eV. The first polarisation lies nearly perpendicular to the ab plane and the last at 36° from a, 49° apart.", "Up to 12 eV, the mean ε₂, smoothed by 0.1 eV, has a peak of 4.2 at 10.5 eV.", "The remaining notes are on the crystal's structure and ground state.", "The magnetic order is undecided, since the lowest states are too close to rank with confidence.", "The gap depends on the order: in r²SCAN and on the same k-points, another state, with opposed spins and no net moment, has a gap that is 0.09 eV wider."]}, "run_times": {"this_property": ["HSE06 single point with band energies (23 atoms, 36 k-points, bands at 5 k-points, spin-polarised): 6.6 min on 16 vCPUs (Intel Xeon).", "r²SCAN single point with independent-particle optics, 2 runs (23 atoms, 144 k-points, spin-polarised): 2.4 min (1 k-point for the optics, 74 empty bands) and 7.7 min (98 empty bands, k·p interpolation between the k-points) on 16 vCPUs (Intel Xeon).", "Together these used 4.5 vCPU-hours."]}}